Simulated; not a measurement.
{"formula": "MgGa2Se2S2", "space_group": "R-3m", "property": "point defect", "of": {"defect": "interstitial H"}, "method": {"name": "r²SCAN+rVV10 supercell at one k-point, searched from several starting structures in PBEsol, corrected for its size, and set against HSE06's band edges", "program": "VASP 6.6.1, with our DFT code for the band edges and the permittivity, and pydefect 0.10.1 for the correction", "known_error": "Hydrogen's levels were 0.07 eV from measured ones on average in eight semiconductors; formation energies were 0.5 eV off for Schottky and Frenkel pairs, nearly all in halides, and a like calculation of neutral oxygen vacancies was 0.8 eV off."}, "notes": ["Charges from +1 to −1 were calculated, in a supercell of 49 atoms whose images lie 10.1 Å apart. There, at one mean-value k-point, away from Γ, VASP relaxed eleven defect structures with PBEsol, and then, with r²SCAN+rVV10, the best at each charge that the defect held. A relaxation stops, often at its first step in the second functional, once it is predicted to gain under 4 meV more in the first or 8 meV in the second, and that gain is counted. One that runs out of steps may have up to 50 meV left. The size correction (after Kumagai and Oba) uses a static permittivity of 6.6 to 10.4 by axis.", "Only its likeliest places were calculated, so a lower one may have been missed. Only the nearest neighbours are listed, so longer bonds may be left out.", "The remaining notes are on the crystal's structure and ground state.", "The gap in r²SCAN+rVV10 is typically 20 to 30% too narrow, by our tests."], "structure": {"cell": {"a": 3.806, "c": 37.604}, "sites": [["Mg", "3a", 0, 0, 0], ["Ga", "6c", 0, 0, 0.2401], ["Se", "6c", 0, 0, 0.1227], ["S", "6c", 0, 0, 0.2982]], "relaxed_in": "r²SCAN+rVV10", "starting_structure": "a calculated one, made by putting other elements into a structure from the Materials Project or the Crystallography Open Database and relaxing it with the learned potential PET-OMat"}, "values": {"host_band_gap_eV": 2.38, "stable_charges": [1, -1], "transition_levels": [{"charges": "+1/-1", "above_valence_band_eV": 1.9, "below_conduction_band_eV": 0.48}], "formation_energy_with_fermi_level_at_valence_band_top_eV": {"+1": -0.13, "-1": 3.66}, "formation_energy_with_fermi_level_in_mid_gap_eV": 1.06, "growth_for_these_energies": {"favours_the_defect": "most", "chemical_potentials_from_elements_at_0_K_eV": {"H": -0.71}, "in_equilibrium_with": ["H₂ gas at 1000 K and 1 bar"]}}, "ground_state": {"method": "r²SCAN+rVV10", "program": "our DFT code", "energy_above_hull_meV_per_atom": 0, "magnetic_order": "none"}, "notes_on_the_results": {"notes": ["Aligned by the mean electrostatic potential, HSE06's valence-band top lies 0.36 eV below r²SCAN+rVV10's, and its conduction-band bottom 0.21 eV above r²SCAN+rVV10's, whose gap is 1.81 eV with the supercell's settings. Unless it is said below, a deep level stays put while those edges move, so its depth changes by that edge's shift.", "The level (+1/−1) takes more than one electron at once (negative U), and there the charge 0 lies 0.45 eV higher by a hydrogen-like estimate.", "At a charge of +1, it has 1 S at 1.38 Å. At a charge of −1, it has 2 Ga at 1.76 Å.", "H₂ is taken as no richer than at 1000 K and 1 bar, and all else is at 0 K. Steam and hydrogen's other gaseous compounds are counted only as solids at 0 K, so in a crystal that hydrogen reduces easily the true formation energy is higher. With the Fermi level less than 0.13 eV above the valence-band top its energy is below zero, so it would form until it had pushed the Fermi level back."]}, "run_times": {"this_property": ["Our DFT code, r²SCAN single point, 2 runs (7 atoms): 6 s (100 k-points) and 8 s (256 k-points) on 4 vCPUs (AMD EPYC).", "Our DFT code, r²SCAN single point with band energies, 2 runs (7 atoms, 100 k-points): 6 s (bands at 3 k-points) and 10 s (bands at 59 k-points) on 4 vCPUs (AMD EPYC).", "Our DFT code, HSE06 single point with band energies (7 atoms, 100 k-points, bands at 2 k-points): 6.7 min on 16 vCPUs (AMD EPYC).", "Our DFT code, r²SCAN single point with band energies (7 atoms, 128 k-points, bands at 4 k-points): 10 s on 4 vCPUs (Intel Xeon).", "Our DFT code, r²SCAN DFPT Γ-point phonons, permittivity and Born charges with their ground state (7 atoms, 98 k-points, further k-points of its own for the field's response): 14 s on 16 vCPUs (AMD EPYC).", "pydefect, finite-size charge corrections, 17 runs: 2 to 3 s each on 4 vCPUs (AMD EPYC), summing to 42 s.", "Its runs, timed or not, include those on the perfect crystal, and any on an element, but not those behind its hull of competing phases."]}}